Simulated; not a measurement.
{"formula": "C20H20Cl2MnN4O2", "space_group": "P-1", "property": "altermagnetism and spin splitting", "method": {"name": "r²SCAN+rVV10", "program": "dft", "known_error": "Its classing of a given order agreed with a second analysis for all 137 antiferromagnets in our tests, so it is as sure as the calculated order and structure."}, "notes": ["The remaining notes are on the crystal's structure and ground state.", "Without a U, the gap in r²SCAN+rVV10 of a compound with moments on an open d shell can be several times too narrow.", "r²SCAN+rVV10 can choose the wrong magnetic order, or give one to a crystal that really has none."], "values": {"is_altermagnet": false, "largest_spin_moment_within_a_sphere_μB": 4.24}, "structure": {"cell": {"a": 6.654, "b": 8.466, "c": 8.891, "alpha": 83.54, "beta": 75.66, "gamma": 79.24}, "sites": [["N", "2i", 0.0855, 0.8323, 0.8106], ["N", "2i", 0.2703, 0.5634, 0.3043], ["H", "2i", 0.0706, 0.6352, 0.9675], ["H", "2i", 0.1102, 1.0141, 0.6363], ["H", "2i", 0.1787, 0.4346, 0.7708], ["H", "2i", 0.2098, 0.8316, 0.421], ["H", "2i", 0.2191, 0.752, 0.2051], ["H", "2i", 0.2961, 0.2853, 0.6046], ["H", "2i", 0.3548, 0.8793, 0.1146], ["H", "2i", 0.3344, 0.5195, 0.0738], ["H", "2i", 0.3994, 0.1029, 0.3897], ["H", "2i", 0.421, 0.2212, 0.1167], ["Mn", "1a", 0, 0, 0], ["C", "2i", 0.1057, 0.6734, 0.8445], ["C", "2i", 0.1236, 0.8845, 0.66], ["C", "2i", 0.1636, 0.5616, 0.7328], ["C", "2i", 0.179, 0.7821, 0.5405], ["C", "2i", 0.1996, 0.6153, 0.5755], ["C", "2i", 0.2591, 0.5011, 0.4518], ["C", "2i", 0.3033, 0.335, 0.486], ["C", "2i", 0.3282, 0.4631, 0.1904], ["C", "2i", 0.3622, 0.2323, 0.3659], ["C", "2i", 0.3768, 0.2967, 0.2141], ["O", "2i", 0.2159, 0.8495, 0.1314], ["Cl", "2i", 0.3093, 0.1348, 0.8639]], "relaxed_in": "r²SCAN+rVV10", "starting_structure": "a measured one from the Crystallography Open Database"}, "ground_state": {"method": "r²SCAN+rVV10", "program": "dft", "energy_above_hull_meV_per_atom": 184, "magnetic_order": "antiferromagnetic"}, "notes_on_the_results": {"notes": ["In the calculated order, spins are opposed in all of the Mn–Mn pairs at 6.65 Å and in all at 8.47 Å. The real crystal's pattern can be another.", "It isn't an altermagnet, since a translation takes one spin's atoms to the other's, which makes the two spins' bands the same at every k-point. None of the orders that were searched is one.", "The remaining notes are on the crystal's structure and ground state.", "Its volume ends 6% smaller than in the measured structure from which it began. The calculation leaves out thermal and zero-point expansion."]}}